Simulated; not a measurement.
{"formula": "CuMnO2", "space_group": "C2/m", "property": "a magnetic insulator's quasiparticle gap, and each spin's band edges", "method": {"name": "spin-polarised G₀W₀, starting from the crystal as relaxed in r²SCAN+U (U = 1.7 eV on Mn)", "program": "VASP 6.6.1; our DFT code", "settings": {"start": "HSE06"}, "as_run": ["G₀W₀ from HSE06, by VASP, on its structure and magnetic order from r²SCAN+U, with the screening's full dependence on frequency and without spin–orbit coupling or phonons. The d orbitals of Mn are filled as in the ground state, but neither HSE06 nor G₀W₀ has a U.", "The shifts are those of like states in PBEsol+U, at the edges' k-points and others near them in energy. They are found in a fixed potential, so any reordering of the d orbitals is left out."], "by_quantity": ["band gap, least direct gap: G₀W₀ from HSE06", "band gap: G₀W₀ from HSE06 with spin–orbit coupling"], "spin_orbit_shift_from": {"band gap": "PBEsol+U"}, "in_general": "One step of many-body perturbation theory corrects each spin's band edges, in the ground state's magnetic order. Multiplets and phonons are left out, as is spin–orbit coupling unless named. Against 15 magnets' measured, mostly optical gaps, G₀W₀ from r²SCAN missed by 0.35 eV on average. From HSE06 it was near for Mn²⁺, and otherwise 0.8–1.8 eV too wide. In one more, nearly gapless in r²SCAN, both were far too narrow. VASP calculates every self-energy. Our own scripts extrapolate its results in mesh and basis, carry the basis's effect from state to state by a fit, interpolate between k-points, and add spin–orbit shifts from r²SCAN+U, or else PBEsol+U.", "caveats": ["In tests on several magnets, a second GW code with other pseudopotentials gave gaps up to 0.6 eV wider or narrower, which the stated numerical error doesn't cover."]}, "notes": ["G₀W₀ from HSE06, by VASP, on its structure and magnetic order from r²SCAN+U, with the screening's full dependence on frequency and without spin–orbit coupling or phonons. The d orbitals of Mn are filled as in the ground state, but neither HSE06 nor G₀W₀ has a U."], "caution": "Some of these results are doubtful; see the notes after them.", "values": {"band_gap_by_G₀W₀_from_HSE06_in_eV": 1.96, "least_direct_gap_within_one_spin_by_G₀W₀_from_HSE06_in_eV": 2.44, "splitting_of_the_conduction_edge_between_the_spins_by_G₀W₀_from_HSE06_in_eV": 0, "splitting_of_the_valence_edge_between_the_spins_by_G₀W₀_from_HSE06_in_eV": 0, "edges_in_opposite_spins_by_G₀W₀_from_HSE06": false, "band_gap_of_the_HSE06_run_from_which_G₀W₀_starts_in_eV": 1.95, "margin_from_the_conduction_edge_up_to_the_lowest_empty_d_level_by_G₀W₀_from_HSE06_in_eV": 0, "band_gap_by_G₀W₀_from_HSE06_with_spin–orbit_coupling_in_eV": 1.95, "splitting_of_the_conduction_edge_between_the_spins_by_G₀W₀_from_HSE06_with_spin–orbit_coupling_in_eV": 0, "margin_from_the_conduction_edge_up_to_the_lowest_empty_d_level_by_G₀W₀_from_HSE06_with_spin–orbit_coupling_in_eV": 0}, "structure": {"cell": {"a": 5.617, "b": 2.895, "c": 5.87, "beta": 103.99}, "sites": [["Cu", "2a", 0, 0, 0], ["Mn", "2d", 0, 0.5, 0.5], ["O", "4i", 0.0937, 0, 0.3197]], "relaxed_in": "r²SCAN+U (U = 1.7 eV on Mn)", "starting_structure": "a calculated one from the Materials Project"}, "notes_on_the_results": {"notes": ["Band gap by G₀W₀: 1.96 eV, indirect. The least direct gap is 2.44 eV. That is in the zone of the magnetic cell, which is twice as large as the crystal's primitive cell and folds its bands.", "By their charge within the atoms' spheres, at the nearest k-points that were calculated, the states at the top are 70% Cu d, and those at the bottom 56% Mn d and 15% O p. In these runs HSE06's own gap is 1.95 eV. The electrons' permittivity ε∞, in the RPA on HSE06's orbitals, is 4.9 on the finest mesh, and 4.5 on the one before. The quasiparticles' weights Z are 0.71 at the top and 0.73 at the bottom.", "Convergence: meshes of 6 and 16 k-points, with the screening and the empty bands cut off at 100 eV, put the two edge states 2.35 eV apart. Extrapolating the mesh changes that by −0.03 eV, and extrapolating the basis by −0.36 eV. These steps are numerical, and only their sum is G₀W₀'s gap. The basis's effect was found by G₀W₀ from r²SCAN+U on a coarse mesh, with cutoffs of up to 400 eV, and carried to these states by a fit on their orbitals. The gap's numerical error is about ±0.15 eV, mostly from the basis.", "With spin–orbit coupling and the spins along c, the gap is 1.95 eV. The shifts are those of like states in PBEsol+U, at the edges' k-points and others near them in energy. They are found in a fixed potential, so any reordering of the d orbitals is left out. Self-consistent r²SCAN+U was tried first, but didn't finish, or didn't reach this state or find its like levels."], "on_the_method": {"caveats": ["Its least direct gap is in the zone of its magnetic cell, which is larger than the crystal's primitive cell and folds its bands, so an indirect gap can appear direct.", "The gap's numerical error is about ±0.15 eV, mostly from the basis."], "uncertainty_of_the_calculation": {"band gap": "0.15 eV"}}}, "run_times": {"this_calculation": ["Our DFT code, r²SCAN+U single point with band energies (8 atoms, 420 k-points, bands at 6 k-points, spin-polarised): 9 s on 16 vCPUs (AMD EPYC)."]}}